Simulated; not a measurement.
{"formula": "MnSnF6", "space_group": "Fm-3m", "property": "relaxed structure and formation energy", "method": {"name": "r²SCAN+U (U = 1.7 eV on Mn)", "program": "dft", "known_error": "On oxides and halides with a U in our tests, it missed measured formation enthalpies by 0.03 eV per atom and volumes by 1% on average. Its competing phases and elements may have used any of our builds. Put on one zero, their energies agreed within 0.13 meV per atom in nine of ten, but about one magnetic run in fifty ended in another state."}, "notes": ["A learned potential took the relaxation's first steps, and DFT finished it. No distortion of lower symmetry was looked for, except any that an order of spins or orbitals brings, so the crystal may be unstable against one.", "The values with spin–orbit coupling rest on a further run, with no atom moved and the spins started along c. All the others leave it out.", "The hull is built from a list of measured and predicted phases of these elements, in the same method. Most of those were relaxed by a learned potential and then loosely by DFT, which in a few left the potential's cell as it was.", "The energies of the metals with a U, and of O₂, F₂ and Cl₂, each have a shift that is fitted to measured formation enthalpies.", "In our tests on fluorides of Cr and Co, the method favoured the metal's higher valence by about 0.2 eV per metal atom, which bears on the energy above the hull.", "The formation energy is relative to Mn's fitted energy, grey Sn and F₂'s fitted energy.", "Its gap is called direct or indirect in the zone of the magnetic cell, which is twice as large as the crystal's primitive cell and folds its bands.", "In our tests on five chlorides and bromides, the gap in r²SCAN with a U was up to 1.5 eV too narrow. We have tested no fluoride, whose gap may be several eV too narrow.", "r²SCAN+U can choose the wrong magnetic order, or give one to a crystal that really has none."], "structure": {"cell": {"a": 8.143}, "sites": [["Mn", "4a", 0, 0, 0], ["Sn", "4b", 0.5, 0.5, 0.5], ["F", "24e", 0.258, 0, 0]], "relaxed_in": "r²SCAN+U (U = 1.7 eV on Mn)", "before_relaxation": {"source": "a calculated one from the Alexandria database", "space_group": "Fm-3m", "cell": {"a": 8.246}, "sites": [["Mn", "4a", 0, 0, 0], ["Sn", "4b", 0.5, 0.5, 0.5], ["F", "24e", 0.2575, 0, 0]]}}, "values": {"formation_energy_eV_per_atom": -2.839, "energy_above_hull_meV_per_atom": 11, "band_gap_eV": 2.92, "gap_is_direct": true, "least_direct_gap_eV": 2.92, "density_g_per_cm3": 3.54, "volume_Å3_per_atom": 16.87, "magnetic_order": "antiferromagnetic", "kind_of_order_is_decided_in_this_method": true, "net_moment_μB_per_formula_unit": 0.0, "formation_energy_with_spin_orbit_eV_per_atom": -2.836, "band_gap_with_spin_orbit_eV": 2.93, "dimensions_of_bonding": 3, "is_polar": false, "nearest_neighbours_Å": {"Sn–F": 1.97, "Mn–F": 2.1}, "neighbours": {"Mn": "6 F at 2.10 Å [MnF₆ octahedron]", "Sn": "6 F at 1.97 Å [SnF₆ octahedron]", "F": "1 Sn at 1.97 Å and 1 Mn at 2.10 Å (Sn–F–Mn 180°)"}, "lowest_mixture_of_other_formulas": [{"formula": "SnF4", "space_group": "I4/mmm", "share_of_atoms": 0.625, "formation_energy_eV_per_atom": -2.639, "structure_is_from": "the Materials Project"}, {"formula": "MnF2", "space_group": "P4_2/mnm", "share_of_atoms": 0.375, "formation_energy_eV_per_atom": -2.953, "structure_is_from": "the Materials Project"}], "energy_above_that_mixture_meV_per_atom": -82}, "measured": ["Measured on MnSnF6 (LiSbF6 type, R-3): density 3.98 g/cm³ (pycnometry).", "Measured on MnSnF6 (LiSbF6 type, R-3): density 3.99 g/cm³ (from X-ray cell).", "Measured on MnSnF6 (R-3): volume 14.93 Å³/atom (diffraction)."], "notes_on_the_results": {"notes": ["Through its 6 F, Mn shares corners with 6 Sn. Through its 6 F, Sn shares corners with 6 Mn.", "The crystal lies 11 meV per atom above another structure of this formula, one from the Materials Project in space group R-3. That structure has a formation energy of −2.850 eV per atom and 14.4 Å³ per atom, and is listed with 8 atoms in its primitive cell. On its own mesh of k-points, that structure's gap is 2.8 eV in r²SCAN+U (a full calculation may find another magnetic order, and a gap that differs by about 1 eV). The Materials Project or the COD lists a sample in that space group.", "Occupations of the d shells' natural orbitals, out of 1 for each spin, with U = 1.7 eV on Mn: Mn, majority 1.00 × 3, 0.98 × 2 and minority 0.06 × 2, 0.02 × 3."]}, "run_times": {"relaxation_and_ground_state": ["The learned potential PET-OMat, first guess at the structure, which DFT may not use (8 atoms): 7 s on 4 vCPUs (AMD EPYC).", "r²SCAN+U single point, 6 runs (spin-polarised): from 6 s (8 atoms, 4×4×4 k-mesh) to 9 s (8 atoms, 432 k-points) on 4 vCPUs (AMD EPYC), summing to 46 s.", "r²SCAN+U single point (16 atoms, 216 k-points, spin-polarised): 8 s on 16 vCPUs (AMD EPYC).", "r²SCAN+U relaxation (8 atoms, 4×4×4 k-mesh, spin-polarised, 6 steps): 10 s on 4 vCPUs (AMD EPYC).", "r²SCAN+U single point with band energies, 2 runs (16 atoms, 216 k-points, spin-polarised): 9 s (bands at 14 k-points) and 17 s (bands at 65 k-points) on 16 vCPUs (AMD EPYC).", "r²SCAN+U single point with band energies (16 atoms, 36 k-points, bands at 12 k-points, spin-polarised): 14 s on 4 vCPUs (AMD EPYC).", "r²SCAN+U+SOC single point with band energies (16 atoms, 36 k-points, bands at 12 k-points): 18 s on 16 vCPUs (AMD EPYC).", "Together these used 19 vCPU-minutes."]}}